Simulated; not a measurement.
{"formula": "V12FePt3", "space_group": "Pmmm", "property": "orbital make-up of the electronic states", "method": {"name": "r²SCAN, with Löwdin's projections of the states", "program": "our DFT code", "known_error": "In our tests on 61 crystals, our DFT code and VASP agreed within 0.05 eV on a centre and 1 point on a share nine times in ten, but another choice of orbitals often changes a share by 10 to 60% of itself, and typically moves a centre by 0.1 eV, or by 0.3 for an early metal's d and 0.7 for a metal's p."}, "notes": ["Our DFT code projects the states on free atoms' orbitals, made orthogonal by Löwdin's method, and our own script averages over energy, so counts and shares are approximate.", "A shell's centre is the mean energy of the middle 80% of its filled states, over all its element's atoms, and its marks are the means around their 10% and 90% points. Its count includes its share of the bonds, so a formally empty shell has one too.", "Energies are from the Fermi level, and states are counted down to −12 eV, or −17 for V 3d. A shell may have gaps between its marks, so its centre is a mean and needn't be a level. Weight in a distant band can pull a mark far out, and the centre too.", "Densities of states are of both spins, and are converged to about 5%, except beside narrow peaks and in dips. Those at the Fermi level are averaged over about 0.1 eV, so beside a steep edge they take in its tail.", "The rest of the states lies in shells that aren't named, such as most elements' outer s, or in no orbital, as between the atoms. Most metals' empty p shells aren't projected on, so their neighbours' counts and shares take in part of that weight.", "These states are calculated without spin–orbit coupling, which would split Pt 5d.", "The remaining notes are on the crystal's structure and ground state.", "r²SCAN puts the magnetic metals Cr, Fe and Co too low in energy beside many of their compounds, so one that has been made can seem unstable, most of all where that element is among its competing phases.", "r²SCAN can give a metal moments that are too large, or that the real one lacks, and can choose the wrong order."], "values": {"filled_shells": {"V 3d": {"electrons_per_atom": 4.0, "centre_eV": -1.88, "lower_mark_eV": -4.7, "upper_mark_eV": -0.6}, "Fe 3d": {"electrons_per_atom": 6.7, "centre_eV": -2.56, "lower_mark_eV": -3.6, "upper_mark_eV": -0.8}, "Pt 5d": {"electrons_per_atom": 8.7, "centre_eV": -5.0, "lower_mark_eV": -5.6, "upper_mark_eV": -3.1}}, "states_at_the_fermi_level_per_eV_per_atom": 0.85, "mean_states_per_eV_per_atom_in_ranges_from_the_fermi_level": {"−1.5 to 0 eV": 1.05, "−0.3 to 0 eV": 0.6, "0 to 0.3 eV": 1.34, "0 to 1.5 eV": 1.16}, "shares_at_the_fermi_level_percent": {"V 3d": 81, "Pt 5d": 7, "Fe 3d": 5, "the rest": 8}, "states_at_the_fermi_level_per_eV_per_atom_of_its_element": {"V 3d": 0.91, "Fe 3d": 0.61, "Pt 5d": 0.32}}, "structure": {"cell": {"a": 4.753, "b": 4.759, "c": 9.516}, "sites": [["V", "2m", 0, 0.255, 0], ["V", "2n", 0, 0.2512, 0.5], ["V", "2s", 0.5, 0, 0.1211], ["V", "2s", 0.5, 0, 0.3738], ["V", "4x", 0.2529, 0.5, 0.244], ["Fe", "1f", 0.5, 0.5, 0], ["Pt", "1h", 0.5, 0.5, 0.5], ["Pt", "2q", 0, 0, 0.2492]], "relaxed_in": "r²SCAN", "starting_structure": "a guess, made by putting other elements into another crystal's structure, and relaxing or resizing it with learned potentials"}, "ground_state": {"method": "r²SCAN", "program": "our DFT code", "energy_above_hull_meV_per_atom": 20, "magnetic_order": "antiferromagnetic"}, "notes_on_the_results": {"notes": ["Within 1.5 eV of the Fermi level the density of states, per eV and atom and averaged over about 0.1 eV, is highest (1.79) at the lower end of that range. Within 1.5 eV of the Fermi level it is lowest (0.55) at −0.25 eV."]}, "run_times": {"this_property": ["Our DFT code, r²SCAN single point with density of states (32 atoms, 192 k-points, 784-point k-mesh for the density of states, spin-polarised): 4.9 min on 16 vCPUs (AMD EPYC)."]}}